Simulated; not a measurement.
{"about": "The threshold displacement energy is the least kinetic energy that one atom of a crystal has to be given for a defect to be left behind. It decides which ions and electrons damage the crystal in plasma etching, ion implantation and electron microscopy, and it depends strongly on the direction of the kick. This record gathers one atom's thresholds in all the directions that were calculated, each of which has a record of its own. Simulators of implantation and radiation damage take the mean over directions. The damage may be among any of the crystal's elements, and not only the struck one.", "case": "Mg, bonded to 6 O, in MgO (rock salt structure)", "method": "Born–Oppenheimer molecular dynamics in r²SCAN, in VASP (plane waves to 400 eV, the PAW files Mg, O_GW_new, the Γ point alone, no spin, and Gaussian smearing of 0.1 eV), in a cell of 184 atoms at the lattice constants of r²SCAN. One atom of the relaxed crystal is given the kick, and our own velocity Verlet integrator moves the atoms on VASP's forces. Friction on the half of the atoms that lie farthest from the kick stands in for the rest of the crystal. A trajectory ends once every atom is back on a site of its own element, though not necessarily its first one, or once the damage has stopped changing. What is left is then relaxed, and counts as damage if an atom is still out of place and the cell lies over 0.5 eV above the perfect one. The kick is raised in strides of 20%, or more while no atom gets far, and the first stride that leaves damage is halved. Where an atom first went over 1.8 bonds and came back, at under two thirds of the threshold, the kicks 9.5% on either side are tried too.", "limits": "The nuclei are classical and start at rest, with no thermal or zero-point motion, which would blur the threshold. The electrons stay in their lowest state without spin, so excited states and doping play no part. The cell as a whole is neutral, though a vacancy and an interstitial in it can take opposite charges. Damage counts as lasting if it's still there at the end, however small the barrier to its healing, so much of it may not survive at room temperature. A stronger kick doesn't always leave more damage, and a narrow window of damage can be missed between the kicks that were tried, or below them.", "tests_of_the_method": "The cell's size, the friction and the rules for ending a trajectory were tested without DFT, on 180 thresholds in eight classical models of Si, diamond, SiC, GaN, CdTe, quartz and MgO, against longer runs in cells of about 4,000 atoms with no friction, and with the damage relaxed in both. Of the thresholds for any damage, 60% were the same and 86% within 20%, but 8% differed by over a factor of 1.5, and those for a vacancy and an interstitial did about as well. In the same models a search in steps of 9.5% found a lower window of damage in a tenth of the cases, a median 30% lower. The PAW files' errors at short range are from two free atoms' energy in r²SCAN, in VASP at 400 eV, less that with all electrons, in PySCF. Of 24 relaxed vacancy–interstitial pairs that were drawn at random (in Al2O3, AlN, GaAs, Ge, MgO, Si3N4, SiC, SiGe, SiO2), and run for 0.5 ps at about 250 K, 24 lasted. ", "lab_check": "In oxides this method missed its check against measurements. It sets r²SCAN's least threshold for a vacancy and an interstitial, over 10 to 16 directions, against one study's least threshold for each atom, as measured by irradiation with electrons: Al in Al2O3, 16.4 against 18 eV (−9%, Radiation Effects 74, 181 (1983)); O in Al2O3, 21.6 against 76 eV (−72%, Radiation Effects 74, 181 (1983)); O in MgO, 19.7 against 49 eV (−60%, J. Chem. Phys. 90, 807 (1989)). Other measurements for O in Al2O3 run from 40 to 90 eV. The median error is 60%, against a pass mark of 25%. Of the 3 pairs whose measured values differ by a factor of 1.5 or more, 3 are in the right order, against a mark of 80%, and the error in their log ratios is 81% of those ratios' size, against a mark of 50%. That is 3 of the 6 atoms that were planned, and the rest were left out for their cost and their little use in chips. Our damage may be among any element and has to last only a picosecond or less, whereas a measurement is put down to one element, and sees only defects that last far longer. The cause of the miss isn't known. These lowest pairs were each run for 0.5 ps at about 280 K and at 890 K. That of O in Al2O3 healed in one of its two runs, but the next lowest, at 23.7 eV, lasted, as did the other two.", "crystal_in_r²SCAN": {"name": "MgO (rock salt structure)", "axes_in_which_directions_are_indexed_Å": {"a": [4.195, 0.0, 0.0], "b": [0.0, 4.195, 0.0], "c": [0.0, 0.0, 4.195]}, "volume_per_atom_Å³": 9.23, "masses_Da": {"Mg": 24.3, "O": 16.0}, "shortest_distance_between_the_supercell's_images_Å": 12.9, "the_struck_atom's_bonds_Å": {"O": [2.1, 2.1, 2.1, 2.1, 2.1, 2.1]}, "the_struck_atom's_Bader_charge": 1.66, "mean_Bader_charges": {"Mg": 1.66, "O": -1.66}}, "threshold_in_r²SCAN_for_any_lasting_damage": {"least_found": {"eV": 34.2, "direction": "about 3° off [1 1 0], 43° from pointing at a bonded neighbour"}, "mean_over_random_directions": {"eV": 68.1, "standard_error_eV": 7.6, "standard_error_as_percent": 11, "directions": 6, "note": "In 1 of its 6 directions, the kick empties a site of another element, and none of Mg."}}, "threshold_in_r²SCAN_for_a_vacancy_and_an_interstitial": {"least_found": {"eV": 34.2, "direction": "about 3° off [1 1 0], 43° from pointing at a bonded neighbour"}, "mean_over_random_directions": {"eV": 68.1, "standard_error_eV": 7.6, "standard_error_as_percent": 11, "directions": 6, "note": "In 1 of its 6 directions, the kick empties a site of another element, and none of Mg."}}, "by_direction_in_r²SCAN": [{"direction": "about 3° off [1 0 0], 3° from pointing at a bonded neighbour", "unit_vector": [0.999, 0.001, -0.052], "for_any_lasting_damage_eV": 112.0, "for_a_vacancy_and_an_interstitial_eV": 112.0}, {"direction": "about 3° off [1 1 1], 52° from pointing at a bonded neighbour", "unit_vector": [0.618, 0.565, 0.546], "for_any_lasting_damage_eV": 64.5, "for_a_vacancy_and_an_interstitial_eV": 64.5, "note": "The site that is emptied is one of O."}, {"direction": "about 3° off [1 1 0], 43° from pointing at a bonded neighbour", "unit_vector": [0.684, 0.728, -0.042], "for_any_lasting_damage_eV": 34.2, "for_a_vacancy_and_an_interstitial_eV": 34.2, "note": "With the plain file Mg, which other directions use, two Mg atoms came within 1.25 Å, where that file's repulsion is over a fifth too weak.", "doubts": ["Some of these results are doubtful; see the notes after them."], "notes_on_the_results": {"doubts": ["At 35.7 eV the damage is inferred and wasn't seen, since its chain of replacements ran right across the periodic cell into the image of its own vacancy."]}}, {"direction": "about 3° off [2 1 1], 37° from pointing at a bonded neighbour", "unit_vector": [0.796, 0.398, 0.455], "for_any_lasting_damage_eV": 53.8, "for_a_vacancy_and_an_interstitial_eV": 53.8, "note": "The site that is emptied is one of O."}, {"direction": "random direction 1, along [−0.1 0.11 −1], 8° from pointing at a bonded neighbour", "unit_vector": [-0.098, 0.108, -0.989], "for_any_lasting_damage_eV": 93.0, "for_a_vacancy_and_an_interstitial_eV": 93.0, "note": "The site that is emptied is one of O."}, {"direction": "random direction 2, along [−1 −0.15 0.14], 12° from pointing at a bonded neighbour", "unit_vector": [-0.979, -0.15, 0.139], "for_any_lasting_damage_eV": 77.5, "for_a_vacancy_and_an_interstitial_eV": 77.5}, {"direction": "random direction 3, along [0.39 −0.47 −1], 32° from pointing at a bonded neighbour", "unit_vector": [0.335, -0.403, -0.852], "for_any_lasting_damage_eV": 59.0, "for_a_vacancy_and_an_interstitial_eV": 59.0}, {"direction": "random direction 4, along [−0.03 0.87 1], 41° from pointing at a bonded neighbour", "unit_vector": [-0.022, 0.657, 0.753], "for_any_lasting_damage_eV": 37.4, "for_a_vacancy_and_an_interstitial_eV": 37.4, "note": "With the plain file Mg, which other directions use, two Mg atoms came within 1.25 Å, where that file's repulsion is over a fifth too weak.", "doubts": ["Some of these results are doubtful; see the notes after them."], "notes_on_the_results": {"doubts": ["At 39.1 eV the interstitial went so far that it ends nearer a periodic image of its vacancy than the vacancy itself."]}}, {"direction": "random direction 5, along [−1 −0.88 −0.23], 42° from pointing at a bonded neighbour", "unit_vector": [-0.741, -0.649, -0.174], "for_any_lasting_damage_eV": 70.8, "for_a_vacancy_and_an_interstitial_eV": 70.8, "note": "With the plain file Mg, which other directions use, two Mg atoms came within 1.25 Å, where that file's repulsion is over a fifth too weak.", "doubts": ["Some of these results are doubtful; see the notes after them."], "notes_on_the_results": {"doubts": ["At 74.0 eV the interstitial went so far that it ends nearer a periodic image of its vacancy than the vacancy itself."]}}, {"direction": "random direction 6, along [−1 0.09 0.76], 37° from pointing at a bonded neighbour", "unit_vector": [-0.796, 0.075, 0.601], "for_any_lasting_damage_eV": 70.8, "for_a_vacancy_and_an_interstitial_eV": 70.8, "note": "With the plain file Mg, which other directions use, two Mg atoms came within 1.25 Å, where that file's repulsion is over a fifth too weak.", "doubts": ["Some of these results are doubtful; see the notes after them."], "notes_on_the_results": {"doubts": ["At 74.0 eV the damage is inferred and wasn't seen, since its chain of replacements ran right across the periodic cell into the image of its own vacancy."]}}], "structures": {"about": "Lengths are in Å, positions are Cartesian, and atoms are counted from 0.", "primitive_cell": {"symbols": ["Mg", "O"], "cell": [[0.0, 2.0975, 2.0975], [2.0975, 0.0, 2.0975], [2.0975, 2.0975, 0.0]], "positions": [[0.0, 0.0, 0.0], [2.0975, 2.0975, 2.0975]]}, "struck_atom_of_the_primitive_cell": 0, "supercell_in_primitive_vectors": [[5, -2, -3], [3, 3, -2], [4, -2, 2]], "struck_atom_of_the_supercell": {"number": 0, "starts_at": [0.0, 0.0, 0.0]}}, "run_times": ["a leg of a r²SCAN trajectory in VASP, 168 runs (184 atoms): 297 to 7,306 s each on 32 vCPUs (AMD EPYC, Intel Xeon).", "r²SCAN relaxation after a trajectory, in VASP, 17 runs (184 atoms): 345 to 2,234 s each on 32 vCPUs (AMD EPYC, Intel Xeon)."]}